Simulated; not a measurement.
{"formula": "BaLa3Cr3TiO12", "space_group": "P2/c", "property": "effective masses", "method": {"name": "r²SCAN+U without spin–orbit coupling or phonons, as the bare bands' conductivity masses, averaged over each edge's carriers at 300 K", "program": "The DFT code and BoltzTraP2 26.3.1"}, "notes": ["A carrier's mass is the harmonic mean over directions.", "The distance to the next band is the least at one k-point, among the states within 0.1 eV of the edge.", "The moments are held in their order, which a real crystal may have lost at 300 K. Another order, even of nearly the same energy, can halve or double a heavy mass.", "Values are capped at 50 mₑ. A heavier mass is only rough, and the interpolation's noise can make it far too light.", "The calculated cell is nearly 8 copies of a smaller one. That folds the bands, so the next band can be the same one, brought from another wavevector.", "These masses can depend strongly on the U, and with the same U two codes differed by a quarter in one of our tests. Real carriers in such a crystal may hop as small polarons, which are left out.", "The remaining notes are on the crystal's structure and ground state.", "In our tests on oxides, the gap in r²SCAN with a U missed measured ones by 0.5 eV on average, and was about as often too wide as too narrow.", "r²SCAN+U can choose the wrong magnetic order, or give one to a crystal that really has none."], "caution": "Some of these results are doubtful; see the notes after them.", "structure": {"cell": {"a": 5.531, "b": 11.028, "c": 7.863, "beta": 90.38}, "sites": [["Ba", "2e", 0, 0.0007, 0.25], ["La", "2e", 0, 0.4986, 0.25], ["La", "2f", 0.5, 0.2514, 0.25], ["La", "2f", 0.5, 0.7445, 0.25], ["Cr", "2b", 0.5, 0.5, 0], ["Cr", "4g", 0.0045, 0.253, 0.4996], ["Ti", "2d", 0.5, 0, 0], ["O", "2e", 0, 0.2492, 0.25], ["O", "2e", 0, 0.7285, 0.25], ["O", "2f", 0.5, 0.0136, 0.25], ["O", "2f", 0.5, 0.5167, 0.25], ["O", "4g", 0.208, 0.3968, 0.0128], ["O", "4g", 0.2397, 0.116, 0.5108], ["O", "4g", 0.2847, 0.1437, 0.9889], ["O", "4g", 0.2957, 0.3553, 0.4856]], "relaxed_in": "r²SCAN+U (U = 1 eV on Cr and 1.4 eV on Ti)", "starting_structure": "a calculated one from the Materials Project"}, "values": {"electron_mass_mₑ": 3.9, "electron_masses_by_direction_mₑ": {"along c": 1.3, "along a": "over 50", "along b": "over 50"}, "electron_density_of_states_mass_mₑ": 8.3, "effective_density_of_conduction_states_at_300_K_per_cm3": 6e+20, "distance_to_the_next_conduction_band_of_its_spin_eV": 0.0, "hole_mass_mₑ": 8.4, "hole_masses_by_direction_mₑ": {"at 2° from the normal to the ab plane": 4.1, "at 2° from a": 12, "along b": 34}, "hole_density_of_states_mass_mₑ": 9.8, "effective_density_of_valence_states_at_300_K_per_cm3": 7.7e+20, "distance_to_the_next_valence_band_of_its_spin_eV": 0.0}, "ground_state": {"method": "r²SCAN+U", "program": "dft", "energy_above_hull_meV_per_atom": 14, "magnetic_order": "antiferromagnetic"}, "notes_on_the_results": {"notes": ["Electrons: 1.31 mₑ along c, 110 along a and 1200 along b, with a harmonic mean of 3.87. Their density-of-states mass, with all bands and valleys, is 8.30 mₑ. Two bands of one spin meet at the edge, to within 5 meV."], "on_the_method": {"known_error": "We have no test on magnets or on bands as narrow as its electrons' and holes', whose masses depend strongly on the functional and the U, and whose real carriers often hop as small polarons."}}, "run_times": {"this_property": ["r²SCAN+U single point with band energies, 11 runs (80 atoms, 40 k-points, spin-polarised): from 2.6 min (bands at 5 k-points) to 18 min (bands at 104 k-points) on 16 vCPUs, summing to 1.7 h.", "BoltzTraP2, band interpolation and Boltzmann transport (80 atoms, 52 bands, 187 irreducible k-points): 9 s on 4 vCPUs (AMD EPYC).", "Together these used 27 vCPU-hours."]}}